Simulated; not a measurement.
{"material": "Zr5AgPb3", "space_group": "P6_3/mcm (193)", "method": "Plane-wave PAW DFT in our DFT code, on a perfect, fully ordered crystal, which may really be disordered, or stable only at another pressure or temperature. The main method, r²SCAN, relaxed it at 0 K within its space group, and searched its primitive cell for a lower electronic or magnetic state. Its Fermi surface is in r²SCAN, PBEsol, LAK (the meta-GGA of Lebeda, Aschebrock and Kümmel), HSE06 and r²SCAN with spin–orbit coupling, all from that structure and any moments, with no further search. Spin–orbit coupling is left out unless it's named. The interpolated bands were cut into sheets at a row of energies, for a thermal mean at 295 K, and Chambers's formula was summed over the electrons' semiclassical orbits on them, without magnetic breakdown. Except in any section on phonons, the scattering isn't calculated. Every state is assumed to have either the same mean free path λ or the same relaxation time, whose size then cancels from the weak-field Hall coefficient. In r²SCAN, PBEsol, LAK, HSE06 and r²SCAN with spin–orbit coupling the sheets are the program's coarser ones, since the run with the usual ones failed. The Hall tensors for assumed scattering in r²SCAN, PBEsol, LAK, HSE06 and r²SCAN with spin–orbit coupling, at 295 K, and any bands' parts of them, come instead from further runs, in which our own code summed the weak-field limit of Chambers's formula over the sheets' triangles, with no orbits. Those sheets were cut at the usual accuracy. In LAK, HSE06 and r²SCAN with spin–orbit coupling that sum took a denser row of energies, since its terms change sharply with energy.", "definitions": "The Hall tensor R is that of E = (R B) × J, and is negative for electrons. Its mean is a third of its trace. The Hall density is 1/|eR|, from that mean, and counts the carriers only for a single round pocket. ρλ is the resistivity times an equal path, and its mean is that of the mean conductivity. The Hall mobility is the size of the mean R over the mean resistivity, so in an anisotropic metal it mixes directions. It's left out where the anisotropy is extreme, or puts it above the mobility for every choice of axes. The ballistic conductance is per area of the named plane. x lies along a, y in the plane of a and b, and z at right angles to both.", "tests": "Our tests, as shares of a Hall tensor's largest component (or of 0.5e-10 m³/C, if that is more), for assumed scattering: in the main method, finer meshes and sheets moved about 4,000 metals' tensors at 0 K by a median 0.3%, about one in 100 by over 10%, and the worst by 56%. Our own sum over the triangles stands in for the orbits where the usual sheets failed, where ρλ differs over tenfold between directions, or where the tensors at 0 and 295 K lie very far apart. In PBEsol, VASP with BoltzTraP2 repeated 131 cells of up to 8 atoms within a median 2.5% for equal paths and 5% for equal times, though a tenth were over about 20% off, and the worst 73%. The finer settings moved the mean transverse magnetoresistance at 100 T nm by a median 0.3% of itself and up to 20%, where it's over 0.001%. HSE06's k-mesh is twice as coarse as the others', and neither it nor the phonons' meshes were tested.", "lab_check": "Our Hall coefficients missed their lab check, which was fixed beforehand for equal paths. In 15 nonmagnetic compounds at room temperature, two of them silicides and none an aluminide, the main method's differed from the measured ones by a median 59%, with one sign wrong, and 5 of 14 elements' signs were wrong too. For equal times the compounds' differed by 57%, with no sign wrong. With the phonons' own scattering they differed by 39%, with no sign wrong, in the 14 that gave a value. Most of the measurements are of films or were read off figures, and three doubtful ones were left out. Other studies of three of our worst misses, which we looked for only afterwards, differ from those used by up to tenfold and lie nearer to ours, so these figures may overstate our errors up to twofold.", "series": ["Crystals in P6_3/mcm with 6 Pb, 4+6 Zr and 2 X in the primitive cell: Hall coefficients", "Crystals in P6_3/mcm with 2 Ag, 4+6 Zr and 6 X in the primitive cell: Hall coefficients"], "doubts": ["Some of these results are doubtful; see the notes after them."], "with_the_phonons'_scattering": "Its phonons weren't calculated, so its stability is unchecked too.", "Hall_coefficient_at_295_K_for_assumed_scattering_1e-10_m3_C": {"r²SCAN": {"equal_mean_free_paths": {"field along a": -1.1, "field along c": 3.62, "mean": 0.476}, "equal_relaxation_times": {"field along a": -5.8, "field along c": 7.58, "mean": -1.34}}, "PBEsol": {"equal_mean_free_paths": {"field along a": -0.306, "field along c": 6.06, "mean": 1.82}, "equal_relaxation_times": {"field along a": -4.68, "field along c": 10.2, "mean": 0.286}}, "LAK": {"equal_mean_free_paths": {"field along a": -1.96, "field along c": -0.688, "mean": -1.54}, "equal_relaxation_times": {"field along a": -7.12, "field along c": 4.32, "mean": -3.31}}, "HSE06": {"equal_mean_free_paths": {"field along a": 0.047, "field along c": 0.34, "mean": 0.145}, "equal_relaxation_times": {"field along a": -4.75, "field along c": 7.66, "mean": -0.613}}, "r²SCAN with spin–orbit coupling": {"equal_mean_free_paths": {"field along a": -1.27, "field along c": 3.9, "mean": 0.455}, "equal_relaxation_times": {"field along a": -5.31, "field along c": 6.8, "mean": -1.27}}}, "its_mean_for_equal_paths": {"sign": "The methods disagree on its sign.", "range_across_methods_1e-10_m3_C": 3.36, "as_percent_of_their_mean_size": 380.0, "equal_times_give_the_opposite_sign_in": ["r²SCAN", "HSE06", "r²SCAN with spin–orbit coupling"]}, "from_that_mean": {"PBEsol": {"sign": "as of holes", "Hall_density_1e22_per_cm3": 3.43, "Hall_density_per_atom": 0.771, "Hall_mobility_for_each_nm_of_path_cm2_V_s": 0.901}, "LAK": {"sign": "as of electrons", "Hall_density_1e22_per_cm3": 4.06, "Hall_density_per_atom": 0.911, "Hall_mobility_for_each_nm_of_path_cm2_V_s": 0.67}}, "by_band_in_r²SCAN_for_equal_paths": {"about": "The bands near the Fermi level, upwards in energy, but for those with next to no part. Two that a screw axis sticks together on a face of the zone count as one.", "bands": [{"percent_of_the_conductivity": 28.3, "part_of_the_mean_Hall_coefficient_1e-10_m3_C": 4.83}, {"percent_of_the_conductivity": 42.3, "part_of_the_mean_Hall_coefficient_1e-10_m3_C": -0.092}, {"percent_of_the_conductivity": 29.4, "part_of_the_mean_Hall_coefficient_1e-10_m3_C": -4.26}]}, "magnetoresistance": {"about": "The rise of the resistivity in a field, in % and to no finer than 0.001, for equal paths. It depends only on the field times the path. A mean is over fields and currents along x, y and z. These values have no lab check.", "transverse_mean": {"r²SCAN": {"100 T nm": 4.7, "1000 T nm": 94.0}, "PBEsol": {"100 T nm": 4.5, "1000 T nm": 92.0}, "LAK": {"100 T nm": 4.5, "1000 T nm": 88.0}, "HSE06": {"100 T nm": 4.7, "1000 T nm": 95.0}, "r²SCAN with spin–orbit coupling": {"100 T nm": 4.3, "1000 T nm": 93.0}}, "longitudinal_mean": {"r²SCAN": {"100 T nm": 2.5, "1000 T nm": 37.0}, "PBEsol": {"100 T nm": 2.4, "1000 T nm": 38.0}, "LAK": {"100 T nm": 2.4, "1000 T nm": 33.0}, "HSE06": {"100 T nm": 2.6, "1000 T nm": 38.0}, "r²SCAN with spin–orbit coupling": {"100 T nm": 2.0, "1000 T nm": 33.0}}, "in_r²SCAN_at_100_T_nm": {"field along x": {"current along x": 3.4, "current along y": 7.9, "current along z": 3.0}, "field along y": {"current along x": 7.8, "current along y": 3.6, "current along z": 3.0}, "field along z": {"current along x": 3.2, "current along y": 3.2, "current along z": 0.38}}}, "Fermi_surface": {"r²SCAN": {"rho_lambda_1e-16_ohm_m2": {"along a": 42.2, "along c": 10.8, "mean": 21.4}, "mean_speed_1e5_m_s": 2.85, "ballistic_conductance_1e15_S_m2": {"(0001)": 0.543, "(10-10)": 0.228, "(11-20)": 0.229, "(10-11)": 0.45}}, "PBEsol": {"rho_lambda_1e-16_ohm_m2": {"along a": 38.4, "along c": 10.3, "mean": 20.2}, "mean_speed_1e5_m_s": 2.74, "ballistic_conductance_1e15_S_m2": {"(0001)": 0.568, "(10-10)": 0.245, "(11-20)": 0.246, "(10-11)": 0.473}}, "LAK": {"rho_lambda_1e-16_ohm_m2": {"along a": 45.2, "along c": 11.6, "mean": 23.0}, "mean_speed_1e5_m_s": 2.85, "ballistic_conductance_1e15_S_m2": {"(0001)": 0.506, "(10-10)": 0.213, "(11-20)": 0.215, "(10-11)": 0.419}}, "HSE06": {"rho_lambda_1e-16_ohm_m2": {"along a": 49.7, "along c": 10.8, "mean": 22.6}, "mean_speed_1e5_m_s": 3.3, "ballistic_conductance_1e15_S_m2": {"(0001)": 0.531, "(10-10)": 0.203, "(11-20)": 0.205, "(10-11)": 0.435}}, "r²SCAN with spin–orbit coupling": {"rho_lambda_1e-16_ohm_m2": {"along a": 45.4, "along c": 10.8, "mean": 22.0}, "mean_speed_1e5_m_s": 2.69, "ballistic_conductance_1e15_S_m2": {"(0001)": 0.536, "(10-10)": 0.215, "(11-20)": 0.217, "(10-11)": 0.442}}}, "at_0_K": {"Hall_coefficient_1e-10_m3_C": {"r²SCAN": {"equal_mean_free_paths": {"field along a": 1.35, "field along c": 13.7, "mean": 5.46}, "equal_relaxation_times": {"field along a": -5.03, "field along c": 10.8, "mean": 0.241}}}, "largest_change_of_a_component_with_finer_meshes_and_sheets_in_r²SCAN": {"equal_mean_free_paths": {"1e-10_m3_C": 0.12, "percent_of_the_largest_component": 0.9}, "equal_relaxation_times": {"1e-10_m3_C": 0.053, "percent_of_the_largest_component": 0.5}}}, "copper_calculated_likewise": {"Hall_coefficient_at_295_K_1e-10_m3_C": {"with_the_phonons'_scattering": {"r²SCAN": -0.399, "PBEsol": -0.389, "RPBE": -0.477}, "equal_mean_free_paths": {"r²SCAN": -0.357, "PBEsol": -0.358, "LAK": -0.35, "HSE06": -0.375}, "equal_relaxation_times": {"r²SCAN": -0.452, "PBEsol": -0.453, "LAK": -0.444, "HSE06": -0.472}}, "transverse_magnetoresistance_at_100_T_nm_percent": {"r²SCAN": 0.027, "PBEsol": 0.027, "LAK": 0.027, "HSE06": 0.028}}, "structure_in_r²SCAN": {"conventional_cell": {"lengths_A": [8.8386, 8.8386, 5.9752], "angles_deg": [90.0, 90.0, 120.0]}, "primitive_vectors_A": [[8.8386, 0.0, 0.0], [-4.4193, 7.6545, 0.0], [0.0, 0.0, 5.9752]], "fractional_sites": [["Zr", 0.3333, 0.6667, 0.0], ["Zr", 0.6667, 0.3333, 0.5], ["Zr", 0.6667, 0.3333, 0.0], ["Zr", 0.3333, 0.6667, 0.5], ["Zr", 0.2794, 0.0, 0.25], ["Zr", 0.0, 0.2794, 0.25], ["Zr", 0.7206, 0.7206, 0.25], ["Zr", 0.7206, 0.0, 0.75], ["Zr", 0.0, 0.7206, 0.75], ["Zr", 0.2794, 0.2794, 0.75], ["Ag", 0.0, 0.0, 0.0], ["Ag", 0.0, 0.0, 0.5], ["Pb", 0.6217, 0.0, 0.25], ["Pb", 0.0, 0.6217, 0.25], ["Pb", 0.3783, 0.3783, 0.25], ["Pb", 0.3783, 0.0, 0.75], ["Pb", 0.0, 0.3783, 0.75], ["Pb", 0.6217, 0.6217, 0.75]]}, "notes_on_the_results": {"doubts": ["In HSE06 the program warned of a possible lower state, with a gap or unpaired spins, though true metals can get that warning too. None was searched for.", "The mean Hall coefficient's sign depends on the scattering: r²SCAN's for equal paths is the opposite of that for equal times, and so may be wrong.", "In r²SCAN its bands' parts of the mean Hall coefficient for equal paths nearly cancel, so unequal scattering could change even its sign.", "In r²SCAN its ρλ differs 3.9-fold between directions, so a polycrystal's Hall coefficient can lie far from this mean.", "In r²SCAN and PBEsol the Hall tensor's terms change sharply with energy, which our row of energies may not resolve, so at 295 K it may be 10% off or more."]}, "run_times": ["r²SCAN relaxation of the crystal, with a search for lower electronic states, in our DFT code (18 atoms): 569 s on 32 vCPUs (AMD EPYC 9755).", "r²SCAN Fermi sheets at 295 K, with their orbits in a magnetic field, in our DFT code, in which at least one calculation stopped for want of memory: 115 s on 16 vCPUs (AMD EPYC 9755).", "r²SCAN Fermi sheets at 295 K, with their orbits in a magnetic field, in our DFT code (18 atoms): 202 s on 16 vCPUs (Intel Xeon).", "r²SCAN Fermi sheets at 0 K, with their orbits in a magnetic field, in our DFT code, 2 runs (18 atoms): 57 to 86 s each on 16 vCPUs (AMD EPYC, AMD EPYC 9755).", "PBEsol Fermi sheets at 295 K, with their orbits in a magnetic field, in our DFT code, in which at least one calculation stopped for want of memory: 197 s on 16 vCPUs (Intel Xeon).", "PBEsol Fermi sheets at 295 K, with their orbits in a magnetic field, in our DFT code (18 atoms): 123 s on 16 vCPUs (AMD EPYC).", "LAK Fermi sheets at 295 K, with their orbits in a magnetic field, in our DFT code, in which at least one calculation stopped for want of memory: 162 s on 16 vCPUs (Intel Xeon).", "LAK Fermi sheets at 295 K, with their orbits in a magnetic field, in our DFT code (18 atoms): 134 s on 16 vCPUs (Intel Xeon).", "HSE06 Fermi sheets at 295 K, with their orbits in a magnetic field, in our DFT code, in which at least one calculation stopped for want of memory: 234 s on 16 vCPUs (Intel Xeon).", "HSE06 Fermi sheets at 295 K, with their orbits in a magnetic field, in our DFT code (18 atoms): 174 s on 16 vCPUs (Intel Xeon).", "r²SCAN with spin–orbit coupling Fermi sheets at 295 K, with their orbits in a magnetic field, in our DFT code, in which at least one calculation stopped for want of memory: 768 s on 16 vCPUs (Intel Xeon).", "r²SCAN with spin–orbit coupling Fermi sheets at 295 K, with their orbits in a magnetic field, in our DFT code (18 atoms): 188 s on 16 vCPUs (Intel Xeon).", "r²SCAN Fermi sheets at 295 K, for the sum over their triangles, in our DFT code (18 atoms): 1,314 s on 16 vCPUs (Intel Xeon).", "PBEsol Fermi sheets at 295 K, for the sum over their triangles, in our DFT code (18 atoms): 470 s on 16 vCPUs (AMD EPYC).", "LAK Fermi sheets at 295 K, for the sum over their triangles, in our DFT code, 2 runs (18 atoms): 883 to 972 s each on 16 vCPUs (AMD EPYC, Intel Xeon).", "HSE06 Fermi sheets at 295 K, for the sum over their triangles, in our DFT code (18 atoms): 3,230 s on 16 vCPUs (Intel Xeon).", "Fermi sheets in our DFT code, for the sum over their triangles, with no result as it passed its time limit: 10,804 s on 16 vCPUs (Intel Xeon).", "HSE06 Fermi sheets at 295 K, for the sum over their triangles, in our DFT code (18 atoms): 5,999 s on 32 vCPUs (Intel Xeon).", "r²SCAN with spin–orbit coupling Fermi sheets at 295 K, for the sum over their triangles, in our DFT code, in which at least one calculation stopped for want of memory, 2 runs: 138 to 148 s each on 16 vCPUs (AMD EPYC).", "r²SCAN with spin–orbit coupling Fermi sheets at 295 K, for the sum over their triangles, in our DFT code, 2 runs (18 atoms): 989 to 2,859 s each on 32 vCPUs (AMD EPYC, Intel Xeon)."]}